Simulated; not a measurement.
{"formula": "YAg3Cl6", "space_group": "R-3", "property": "refractive index and optical absorption", "method": {"name": "r²SCAN+rVV10 by independent particles, moved to HSE06's gap, without excitons, local fields, phonons or spin–orbit coupling", "program": "dft", "known_error": "In our tests on 54 crystals with direct gaps over 1.2 eV, it missed the refractive index measured below the gap by 3% on average, while Abbe numbers were about a quarter too high, and absorption near the edge was often only half the measured."}, "notes": ["The onsets rest on HSE06's gap, which is too narrow in such halides, and leave out excitons, which lower a real edge and so take back part of that error. In our tests on five, that gap lay from 1.5 eV under the measured edge of absorption to 0.3 above it.", "The remaining notes are on the crystal's structure and ground state.", "r²SCAN+rVV10 puts Cu's and Ag's filled d levels too high, so such a compound's gap is typically 1 to 2 eV too narrow, and can close."], "values": {"refractive_index_at_long_wavelengths": 1.89, "electronic_permittivity": 3.58, "refractive_index_at_589_nm": 1.93, "refractive_index_at_589_nm_by_polarisation": {"across c": 1.94, "along c": 1.93}, "birefringence_at_long_wavelengths": 0.007, "birefringence_at_589_nm": 0.008, "abbe_number": 32, "onset_of_direct_absorption_at_1_per_μm_eV": 4.95, "onset_above_band_gap_eV": 0.49, "onset_of_direct_absorption_at_10_per_μm_eV": 5.22, "direct_absorption_at_589_nm_per_μm": 0, "efficiency_of_an_ideal_solar_cell_0.5_μm_thick_by_direct_absorption_percent": 0.0}, "structure": {"cell": {"a": 6.8, "c": 18.426}, "sites": [["Ag", "3a", 0, 0, 0], ["Ag", "6c", 0, 0, 0.3062], ["Y", "3b", 0, 0, 0.5], ["Cl", "18f", 0.0116, 0.3619, 0.2508]], "relaxed_in": "r²SCAN+rVV10", "starting_structure": "a calculated one from the Materials Project"}, "ground_state": {"method": "r²SCAN+rVV10", "program": "dft", "energy_above_hull_meV_per_atom": 28, "magnetic_order": "none"}, "notes_on_the_results": {"notes": ["Every transition is moved up by 1.03 eV, which makes the least direct gap 4.57 eV, as in HSE06. The band gap in HSE06 is 4.45 eV, and without phonons nothing is absorbed between the two.", "The transition across r²SCAN+rVV10's least direct gap, at Γ, is forbidden or nearly so: its Kane energy 2|p|²/m is under 0.01 eV. The first transition at that point whose mean Kane energy is 1 eV or more lies 0.95 eV higher.", "Direct absorption that is under 1 per μm, but can still matter in a thick piece, begins at the least direct gap of 4.57 eV.", "Some polarisation reaches 1 per μm at 4.87 eV, and at 5.03 eV all of them do, a spread of 0.16 eV. By axis, it is first reached at 4.87 eV across c and 5.03 eV along c.", "Up to 12 eV, the mean ε₂, smoothed by 0.1 eV, has peaks of 3.0 at 5.7 eV, 2.8 at 6.6 eV, 5.3 at 7.8 eV and 4.2 at 11.2 eV."]}, "run_times": {"this_property": ["HSE06 single point with band energies (10 atoms, 25 k-points, bands at 4 k-points): 22 s on 16 vCPUs (Intel Xeon).", "r²SCAN+rVV10 single point with independent-particle optics (10 atoms, 4×4×4 k-mesh, 106 bands, k·p interpolation between the k-points): 73 s on 4 vCPUs (Intel Xeon).", "r²SCAN+rVV10 single point with independent-particle optics (10 atoms, 4×4×4 k-mesh, 1 k-point for the optics, 29 empty bands): 29 s on 4 vCPUs (Intel Xeon).", "Together these used 13 vCPU-minutes."]}}